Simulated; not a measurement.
{"formula": "CaIrZnGa", "space_group": "Amm2", "property": "Bader charges", "method": {"name": "r²SCAN, with Bader's analysis of the density", "program": "our DFT code", "known_error": "In our tests on over 100 crystals, our DFT code's and VASP's mean charges of an element differed by 0.01 e in the median, and by about 0.3 e at most, in perchlorates, where our DFT code's match a calculation with all the electrons."}, "notes": ["A Bader charge is not an oxidation state: in a salt it's usually smaller, and in an alloy it also counts how the atoms share the space.", "Our own script averages the atoms' charges, and gives any maximum of the density on a bond between two like atoms of a non-metal or metalloid to those atoms.", "Electrons between the atoms, as in an electride, count as an atom's unless the density has a maximum there.", "The values leave out spin–orbit coupling."], "values": {"mean_charges_e": {"Ca": 1.39, "Ir": -1.54, "Zn": 0.03, "Ga": 0.11}, "mean_basin_volumes_Å3": {"Ca": 13.8, "Ir": 26.1, "Zn": 17.8, "Ga": 18.6}}, "structure": {"cell": {"a": 7.099, "b": 4.114, "c": 10.459}, "sites": [["Ca", "2a", 0, 0, 0], ["Ca", "2b", 0.5, 0, 0.1274], ["Ir", "2a", 0, 0, 0.2755], ["Ir", "2b", 0.5, 0, 0.8449], ["Zn", "4c", 0.3087, 0, 0.4118], ["Ga", "4c", 0.1959, 0, 0.7228]], "relaxed_in": "r²SCAN", "starting_structure": "a calculated one from the Open Quantum Materials Database"}, "ground_state": {"method": "r²SCAN", "program": "our DFT code", "energy_above_hull_meV_per_atom": 47, "magnetic_order": "none"}, "run_times": {"this_property": ["Our DFT code, r²SCAN single point with Bader charges (8 atoms, 576 k-points): 60 s on 4 vCPUs (Intel Xeon)."]}}